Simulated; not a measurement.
{"formula": "Cs3Pb4Cl12", "space_group": "Im-3", "property": "electric field gradients and quadrupole couplings", "method": {"name": "r²SCAN+rVV10", "program": "dft", "known_error": "In our tests on 74 crystals, 83 quadrupole couplings of various elements lay typically 10% from the measured ones, and within 25% four times in five, though small ones can be far off."}, "notes": ["The gradients are for atoms at rest. Vzz is the tensor's principal value of largest size. A coupling is the size of eQVzz/h, for the isotope's tabulated quadrupole moment Q (Stone, IAEA, INDC(NDS)-0833, 2021).", "Spin–orbit coupling is left out, which can move the gradients at and beside Pb. In our tests it moved some heavy elements' by next to nothing, and Bi's in Bi₂Se₃ by over half.", "We haven't compared a gradient at Pb with measurement, so the known error doesn't cover it."], "caution": "Some of these results are doubtful; see the notes after them.", "structure": {"cell": {"a": 11.079}, "sites": [["Cs", "6b", 0, 0.5, 0.5], ["Pb", "8c", 0.25, 0.25, 0.25], ["Cl", "24g", 0, 0.2402, 0.2762]], "relaxed_in": "r²SCAN+rVV10", "starting_structure": "a calculated one from the Alexandria database"}, "values": {"sites": {"Cs": {"Vzz_1e21_V_per_m2": -3.39, "asymmetry": 0.59, "isotope": "133Cs", "quadrupole_coupling_size_MHz": 0.281, "highest_NQR_line_MHz": 0.058}, "Pb": {"Vzz_1e21_V_per_m2": 5.11, "asymmetry": 0.0}, "Cl": {"Vzz_1e21_V_per_m2": 12.4, "asymmetry": 0.08, "Vzz_axis": "along ⟨100⟩ (towards a neighbouring Pb)", "isotope": "35Cl", "quadrupole_coupling_size_MHz": 24.4, "highest_NQR_line_MHz": 12.2}}}, "ground_state": {"method": "r²SCAN+rVV10", "program": "dft", "energy_above_hull_meV_per_atom": 63, "magnetic_order": "none"}, "notes_on_the_results": {"notes": ["Among the atoms of Cl, Vzz lies along 3 different directions.", "By Löwdin's projections, Cl's p orbital along the axis of Vzz holds 1.65 electrons, and the two across it 1.90 each on average. These counts move charge from anions to cations, so they compare only between sites with like neighbours, and to about 0.03 electron. In our tests such counts followed large changes of a gradient, but not always those of about 10%.", "At Cs and Pb, a coarser mesh of k-points may change the gradient by up to a quarter, or by 0.04 × 10²¹ V/m² where it is small.", "The remaining notes are on the crystal's structure and ground state.", "In our runs, under 1% of the halogen-rich crystals that began from a measured structure were metals without moments. So the real crystal may distort, split its valences or take moments, and have a gap, though HSE06 seldom opened one in such a metal's own structure."]}, "run_times": {"this_property": ["r²SCAN+rVV10 single point with electric field gradients, 2 runs (19 atoms): 19 s (256 k-points) and 26 s (6×6×6 k-mesh) on 16 vCPUs (Intel Xeon).", "r²SCAN+rVV10 single point (19 atoms, 6×6×6 k-mesh): 10 s on 16 vCPUs (AMD EPYC).", "Together these used 15 vCPU-minutes."]}}